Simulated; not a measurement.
{"formula": "Ba2Mg3GaGe4", "space_group": "P-4m2", "property": "plasma frequency and Fermi velocity", "method": {"name": "r²SCAN", "program": "The DFT code and BoltzTraP2 26.3.1", "known_error": "In our tests on 28 metals, its plasma frequencies missed the measured ones by 13% in the median and were mostly too high, most of all in the magnets Fe and FeSn, at 1.7 and 2.6 times the measured."}, "notes": ["BoltzTraP2 interpolated the bands from 544 irreducible k-points. The sums over the Fermi surface are at 300 K, without spin–orbit coupling. The plasma frequency is Drude's, unscreened. All electrons are taken to have one mean free path λ, which isn't calculated. Correlations that make electrons heavier are left out."], "values": {"plasma_frequency_eV": 4.31, "rms_fermi_velocity_1e5_m_per_s": 9.36, "resistivity_times_mean_free_path_1e-16_ohm_m2": 28.4, "lowest_plasma_frequency_eV": 0.53, "highest_plasma_frequency_eV": 5.27, "resistivity_times_mean_free_path_along_best_axis_1e-16_ohm_m2": 19.1, "resistivity_times_mean_free_path_along_worst_axis_1e-16_ohm_m2": null}, "structure": {"cell": {"a": 4.68, "c": 11.056}, "sites": [["Ba", "2g", 0, 0.5, 0.2534], ["Mg", "1a", 0, 0, 0], ["Mg", "2g", 0, 0.5, 0.6239], ["Ga", "1b", 0.5, 0.5, 0], ["Ge", "1c", 0.5, 0.5, 0.5], ["Ge", "1d", 0, 0, 0.5], ["Ge", "2g", 0, 0.5, 0.8699]], "relaxed_in": "r²SCAN", "starting_structure": "a calculated one from the Alexandria database"}, "ground_state": {"method": "r²SCAN", "program": "dft", "energy_above_hull_meV_per_atom": 57, "magnetic_order": "none"}, "notes_on_the_results": {"notes": ["The plasma frequency is 5.27 eV in the ab plane and 0.53 along c, with a root mean square of 4.31. On their own k-mesh, these sums have 0.20 states per eV and atom at the Fermi level.", "The resistivity times λ is 19.1 × 10⁻¹⁶ Ω m² in the ab plane and 1100 along c, with a harmonic mean of 28.4. A product of over 999 isn't given as a value, since it is only rough, and the k-mesh's noise can make it far too low."]}, "run_times": {"this_property": ["r²SCAN single point with band energies (10 atoms, 196 k-points, bands at 40 k-points): 24 s on 4 vCPUs (AMD EPYC).", "r²SCAN single point with band energies, 6 runs (10 atoms, 196 k-points): from 12 s (bands at 92 k-points) to 35 s (bands at 320 k-points) on 16 vCPUs (AMD EPYC), summing to 2.4 min.", "BoltzTraP2, band interpolation and Boltzmann transport, 4 runs (10 atoms, 5 bands): from 6 s (40 irreducible k-points) to 7 s (544 irreducible k-points) on 4 vCPUs (AMD EPYC), summing to 25 s.", "Together these used 42 vCPU-minutes."]}}